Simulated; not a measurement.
{"formula": "CaAg2O4", "space_group": "I4_1/a", "property": "Seebeck coefficient against doping and temperature", "of": {"carriers": "holes"}, "method": {"name": "Boltzmann equation at a constant relaxation time, on HSE06's bands with spin–orbit coupling", "program": "The DFT code and BoltzTraP2 26.3.1", "known_error": "In our only tests with gaps over 1 eV in r²SCAN, on three oxides and TiCoSb, whose gaps reach 2.2 eV, it fell short of all 14 measured coefficients, typically by a third. Our tests had bands that were fitted to HSE06's levels at fewer k-points."}, "notes": ["Each mass is that of one parabolic band with as many holes and the same conductivity or Seebeck coefficient.", "The values without an axis are for grains of all orientations side by side.", "While one sign of carrier conducts, the coefficient depends on how the relaxation time changes with energy, and not on its length. The second set of values has scattering in proportion to the density of states, which in doped crystals missed measurements by more, nearly always falling short, and sometimes had the wrong sign.", "Doping only moves the Fermi level in the static crystal's bands, which is crude at 10²¹ per cm³. Phonon drag and polarons are left out, and whether the crystal can be so doped or so heated isn't calculated.", "The remaining notes are on the crystal's structure and ground state.", "In our tests on oxides and fluorides of Cu or Ag that is beyond divalent, the gap in r²SCAN was typically 45 to 65% narrower than HSE06's, which may itself be too wide."], "caution": "Some of these results are doubtful; see the notes after them.", "values": {"net_doping_per_cm3": [1e+18, 1e+19, 1e+20, 1e+21], "seebeck_coefficient_microvolt_per_K": {"300 K": [777, 578, 380, 182], "600 K": [841, 642, 444, 247], "900 K": [885, 687, 488, 291]}, "seebeck_coefficient_with_scattering_by_density_of_states_microvolt_per_K": {"300 K": [753, 555, 356, 157], "600 K": [809, 611, 412, 214], "900 K": [853, 655, 456, 259]}, "seebeck_coefficient_by_axis_microvolt_per_K": {"a": {"300 K": [774, 576, 377, 178], "600 K": [828, 629, 431, 232], "900 K": [869, 670, 472, 274]}, "c": {"300 K": [788, 590, 392, 202], "600 K": [890, 692, 494, 300], "900 K": [930, 732, 533, 336]}}, "conductivity_over_relaxation_time_1e18_per_ohm_m_s": {"300 K": [0.006, 0.06, 0.59, 5.6], "600 K": [0.0038, 0.038, 0.38, 3.6], "900 K": [0.0027, 0.027, 0.27, 2.6]}, "conductivity_over_relaxation_time_by_axis_1e18_per_ohm_m_s": {"a": {"300 K": [0.0075, 0.075, 0.75, 7.0], "600 K": [0.0045, 0.045, 0.45, 4.2], "900 K": [0.003, 0.03, 0.3, 2.8]}, "c": {"300 K": [0.0029, 0.029, 0.29, 2.7], "600 K": [0.0024, 0.024, 0.24, 2.4], "900 K": [0.0022, 0.022, 0.22, 2.1]}}, "fermi_level_below_the_valence_band_top_eV": {"300 K": [-0.18, -0.12, -0.06, 0.0], "600 K": [-0.42, -0.3, -0.18, -0.05], "900 K": [-0.67, -0.49, -0.32, -0.13]}, "conductivity_mass_in_electron_masses": {"300 K": [4.7, 4.7, 4.7, 5.1], "600 K": [7.4, 7.4, 7.5, 7.9], "900 K": [10, 10, 10, 11]}, "seebeck_mass_in_electron_masses": {"300 K": [9.0, 9.0, 8.9, 8.2], "600 K": [7.4, 7.4, 7.3, 7.1], "900 K": [6.9, 6.9, 6.9, 6.8]}, "highest_power_factor_over_relaxation_time_1e10_W_per_m_K2_s": {"300 K": 18, "600 K": 22, "900 K": 22}, "doping_at_that_power_factor_per_cm3": {"300 K": 1e+21, "600 K": 1e+21, "900 K": 1e+21}, "seebeck_coefficient_at_that_power_factor_microvolt_per_K": {"300 K": 185, "600 K": 247, "900 K": 291}, "gap_of_these_bands_eV": 2.48}, "structure": {"origin_choice": 2, "cell": {"a": 5.939, "c": 10.056}, "sites": [["Ag", "8c", 0, 0, 0], ["Ca", "4b", 0, 0.25, 0.625], ["O", "16f", 0.1488, 0.0456, 0.8233]], "relaxed_in": "r²SCAN", "starting_structure": "a calculated one from the Materials Project"}, "ground_state": {"method": "r²SCAN", "program": "dft", "energy_above_hull_meV_per_atom": 0, "magnetic_order": "none"}, "notes_on_the_results": {"notes": ["HSE06's levels were calculated at every k-point. A rough fit to them, from r²SCAN's bands, served only to choose the first of those k-points.", "The bands have a gap of 2.48 eV, against a gap of 1.33 eV in r²SCAN with spin–orbit coupling.", "Within 0.3 eV of their top, the valence bands have maxima at the zone-boundary point k = (0.5, 0, 0.5) (4 valleys), at Γ (one valley, 0.09 eV lower), at the zone-boundary point k = (0.5, 0, 0.5) (4 valleys, 0.12 eV lower), at a point near k = (0.17, 0.25, 0) (4 valleys, 0.12 eV lower) and further off at other points. Here k is in the reciprocal axes of the conventional cell. Valleys with a barrier of under 15 meV between them count as one. Where two bands cross, the interpolation can make the crossing look like a valley.", "The sums count the calculated bands' states within 1.2 eV of the band edges, with BoltzTraP2's limit on the Fermi function's argument (fd._FD_XMAX) set to 60. For the second set, our script finds the mean squared velocity at each energy in bins of 0.005 meV, on up to eight randomly shifted k-meshes.", "BoltzTraP2 interpolated the bands from 99 k-points that symmetry leaves distinct, and misses further points near the edges by about 2 meV. As a check, the sums were repeated with those further points in the interpolation, with other random shifts. That changes the given tables of Seebeck coefficients and conductivities by 5% or less, with a coefficient's size taken as at least 86 μV/K and at most 500.", "The highest power factor is sought among the dopings of 10¹⁷ to 10²¹ per cm³ that give the coefficient the carriers' own sign, and leave the Fermi level within 0.5 eV of the gap. At 600 and 900 K it is still rising at one of those limits.", "The remaining notes are on the crystal's structure and ground state.", "Learned potentials relaxed some other structures of this formula and put them higher, and DFT didn't calculate them, so one may still be lower."]}, "run_times": {"this_property": ["r²SCAN+SOC single point with band energies, 5 runs (14 atoms, 4×4×4 k-mesh): from 7 s (bands at 4 k-points) to 26 s (bands at 62 k-points) on 16 vCPUs (AMD EPYC), summing to 80 s.", "Gaussian-process model of a hybrid's correction to the bands, 4 runs: 1 to 2 s each on 4 vCPUs (AMD EPYC), summing to 6 s.", "HSE06+SOC single point with band energies, 3 runs (14 atoms, 3×3×3 k-mesh, light settings): from 76 s (bands at 12 k-points) to 94 s (bands at 18 k-points) on 16 vCPUs (AMD EPYC), summing to 4.3 min.", "HSE06+SOC single point with band energies, 3 runs (14 atoms, 3×3×3 k-mesh, light settings): from 2.0 min (bands at 21 k-points) to 15 min (bands at 69 k-points) on 16 vCPUs (Intel Xeon), summing to 30 min.", "BoltzTraP2, band interpolation and Boltzmann transport, 2 runs (14 atoms, 16 bands): 28 s (99 irreducible k-points) and 29 s (139 irreducible k-points) on 4 vCPUs (AMD EPYC).", "BoltzTraP2, band interpolation and search for valleys (14 atoms, 16 bands, 99 irreducible k-points): 3 s on 4 vCPUs (AMD EPYC).", "Together these used 9.6 vCPU-hours."]}}